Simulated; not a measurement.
{"formula": "HgMnS2", "space_group": "R-3m", "property": "lattice thermal conductivity", "of": {"temperature_K": 300}, "method": {"name": "harmonic phonons by finite displacements in r²SCAN", "program": "Our DFT code for the forces and phonopy 4.13 for the interpolation, with our own scripts for the force constants and sums", "known_error": "In our tests of r²SCAN, 11 of 136 crystals with a measured structure had an imaginary mode, and in 7 crystals whose lowest mode was at 20i to 73i cm⁻¹, VASP's lay within 9 cm⁻¹ of it."}, "notes": ["Wavevectors q are in the reciprocal axes of the conventional cell.", "The values leave out spin–orbit coupling.", "The remaining notes are on the crystal's structure and ground state.", "r²SCAN can choose the wrong magnetic order, or give one to a crystal that really has none."], "caution": "Some of these results are doubtful; see the notes after them.", "values": {"conductivity_W_per_m_K": null}, "structure": {"cell": {"a": 3.362, "c": 27.114}, "sites": [["Hg", "3a", 0, 0, 0], ["Mn", "3b", 0, 0, 0.5], ["S", "6c", 0, 0, 0.1181]], "relaxed_in": "r²SCAN", "starting_structure": "a calculated one from the Alexandria database"}, "ground_state": {"method": "r²SCAN", "program": "our DFT code", "energy_above_hull_meV_per_atom": 102, "magnetic_order": "antiferromagnetic"}, "notes_on_the_results": {"notes": ["No conductivity was calculated, since the Boltzmann equation needs every phonon to be real.", "With so small a gap the electrons are smeared by 0.15 eV, as a metal's are, which can put some of them across it.", "There are imaginary modes at 4 of the 4 wavevectors that were calculated. The lowest calculated mode is 17i cm⁻¹ at q = (0, 1/2, 1). It has 100% of its kinetic energy on Hg, and moves the atoms mostly perpendicular to c. Hg moves furthest. So the crystal would probably distort at 0 K, unless zero-point motion prevents it. Heat can make such a structure stable, which harmonic phonons can't show.", "The remaining notes are on the crystal's structure and ground state.", "Another structure of this formula, one from the Materials Project in space group R3m, lies 66 meV per atom below the crystal.", "Calculated moments can open a gap as narrow as this crystal's in one that is really a metal, as r²SCAN's do in TaSe₂, though a real gap may also be wider."]}, "run_times": {"this_property": ["Our DFT code, r²SCAN single point, 28 runs (spin-polarised): from 90 s (8 atoms, 972 k-points) to 14 min (16 atoms, 486 k-points) on 16 vCPUs (Intel Xeon), summing to 2.6 h.", "Our DFT code, r²SCAN single point, 10 runs (16 atoms, 1,350 k-points, spin-polarised): 3.5 to 12 min each on 32 vCPUs, summing to 75 min.", "phonopy, phonon spectrum and thermal properties from given force constants (4 atoms): 2 s on 4 vCPUs (Intel Xeon).", "phonopy, phonon density of states from given force constants (4 atoms): 1 s on 4 vCPUs (Intel Xeon).", "Together these used 82 vCPU-hours."]}}